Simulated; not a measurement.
{"formula": "YAlO3", "space_group": "Pnma", "property": "point defect", "of": {"defect": "Y vacancy"}, "method": {"name": "HSE06 supercell at one k-point, with the atoms relaxed from where r²SCAN left them after a search in PBEsol, and corrected for its size, with r²SCAN's changes of energy in a larger supercell of 200 atoms", "program": "VASP 6.6.1, with our DFT code for the band gap and the permittivities, and pydefect 0.10.1 for the correction", "known_error": "This sort of defect wasn't checked systematically, but donors' levels deeper than 0.1 eV were 0.3 eV from measured ones on average, and anion vacancies' 0.5 eV; it binds localised holes less deeply than our study in r²SCAN, by up to 2 eV in the widest gaps; those tests had no larger supercell and no relaxation in the hybrid."}, "notes": ["Charges from +3 to −3 were calculated, in a supercell of 80 atoms whose images lie 10.4 Å apart. There, at one mean-value k-point, away from Γ, VASP relaxed 51 defect structures with PBEsol, and then, with r²SCAN, the best at each charge that the defect held. A relaxation stops, often at its first step in the second functional, once it is predicted to gain under 4 meV more in the first or 8 meV in the second, and that gain is counted. One that runs out of steps may have up to 50 meV left. The size correction (after Kumagai and Oba) uses a static permittivity of 16.2 to 17.6 by axis.", "At a charge of −1 or above, the vacancy's holes can bond the anions around it in many ways. So further starting structures brought those anions together, or moved one towards the empty site. The most promising new structures, if any, were also relaxed in r²SCAN, and count where it finds them clearly lower. A still lower one isn't ruled out.", "Only the nearest neighbours are listed, so longer bonds may be left out.", "The remaining notes are on the crystal's structure and ground state.", "The gap in r²SCAN is typically 20 to 30% too narrow, by our tests."], "caution": "Some of these results are doubtful; see the notes after them.", "values": {"host_band_gap_eV": 7.43, "stable_charges": null, "transition_levels": [{"charges": "+3/+1", "above_valence_band_eV": null, "below_conduction_band_eV": null}, {"charges": "+1/-2", "above_valence_band_eV": null, "below_conduction_band_eV": null}, {"charges": "-2/-3", "above_valence_band_eV": 1.5, "below_conduction_band_eV": 5.93}], "capture_of_a_carrier": {"charge_before": -2, "captures": "electron", "zero_phonon_line_eV": 5.93, "relaxation_energy_eV": 1.31, "mean_phonon_energy_meV": 67, "huang_rhys_factor": 19.6, "classical_barrier_to_nonradiative_capture_eV": 4.06, "emission_peak_if_radiative_eV": 4.62, "emission_width_at_300_K_eV": 0.75}}, "structure": {"cell": {"a": 5.326, "b": 7.378, "c": 5.18}, "sites": [["Y", "4c", 0.0528, 0.25, 0.4879], ["Al", "4a", 0, 0, 0], ["O", "4c", 0.4783, 0.25, 0.584], ["O", "8d", 0.2066, 0.5443, 0.7063]], "relaxed_in": "r²SCAN", "starting_structure": "a calculated one from the Materials Project"}, "ground_state": {"method": "r²SCAN", "program": "our DFT code", "energy_above_hull_meV_per_atom": 0, "magnetic_order": "none"}, "notes_on_the_results": {"notes": ["VASP then relaxed the perfect cell and eight of the defect's structures in HSE06, on the same lattice. The perfect cell's atoms moved by up to 0.02 Å, which gained 0.04 eV, and the defect's structures were given the same moves beforehand. The valence-band top is the perfect cell's highest level, moved by r²SCAN's step from its k-point to the true top. The gap of 7.43 eV is HSE06's by our DFT code on r²SCAN's structure, plus the 0.07 eV by which relaxing widened it at the cell's k-point.", "With r²SCAN, VASP also relaxed the states that are stable or nearly so in a larger supercell, of 200 atoms whose images lie 13.8 Å apart, and corrected them likewise. That changed their energies by −0.33 eV at +3, −0.02 eV at +1, +0.28 eV at 0, 0.00 eV at −2 and −0.08 eV at −3. HSE06 wasn't run in that cell, and its energies at those charges are given the same changes.", "As the Fermi level rises through the gap, the defect's charge seems to go from +3 to +1, then −2, then −3. (+3/+1) isn't settled: at a charge of +2, its electron might trap itself in so polar a crystal, and no distortion that would trap it was calculated. Whatever that state's energy, the charges +3 and +1 cross 0.23 eV above the valence-band top and 7.20 eV below the conduction-band bottom. The charge of +1 may not be stable at all, since the state at a charge of +2 may lie lower. (+1/−2) isn't settled: at a charge of −1, a further hole may well be held like the one before it, but this method can't show by how much. Whatever that state's energy, the charges 0 and −2 cross 1.04 eV above the valence-band top and 6.39 eV below the conduction-band bottom. The charge of +1 may not be stable at all, since the state at a charge of −1 may lie lower. (−2/−3) lies 1.50 eV above the valence-band top and 5.93 eV below the conduction-band bottom.", "Counting from the valence-band top, the study from r²SCAN's energies, in HSE06's gap of 7.36 eV on r²SCAN's structure, has (+3/+1) unsettled at 0.16 eV; (+1/−2) unsettled at 1.17 eV; (−2/−3) at 2.08 eV. That study's energy at a charge of −2 isn't plain r²SCAN's, whose self-interaction tends to spread a carrier. The trapped hole's energy is taken from its orbital, as calculated in the same structure without that carrier. Not all of that study's levels are settled.", "At a charge of −3, its 8 nearest O (at first 2.25 to 2.59 Å away) move about 0.15 Å outwards. At a charge of −2, with one unpaired electron and 74% of the atoms' spin on one O, its 8 nearest O (at first 2.25 to 2.59 Å away) move about 0.15 Å outwards. At a charge of +1, one O atom nearby moves 2.6 Å, into the empty site, and then has 2 O at 1.45 Å. At a charge of +3, one O atom nearby moves 2.7 Å, into the empty site, and then has 2 O at 1.44 Å, and 5 atoms have between them formed 3 O–O bonds of 1.44 to 1.50 Å.", "The defect's own relaxation in HSE06 gained 0.04 eV at +3, 0.04 eV at +1, 0.05 eV at 0, 0.01 eV at −2 and 0.02 eV at −3. With self-interaction taken out, the study in r²SCAN traps a hole 2.08 eV from the valence-band top, at a charge of −2. Methods can differ by half an eV or more on such a carrier, even on one structure.", "At a charge of −2 the defect can capture an electron from the conduction-band bottom, which frees 5.93 eV. The atoms then move, by 2.0 amu^½ Å in mass-weighted distance, and give 1.31 eV to phonons, so the emission peaks at 4.62 eV. Of that relaxation, 0.41 eV is the correction for the cell's size, mostly for the ions' polarisation beyond it. The motion and its forces are only those within the cell. By the forces that set off that motion, the phonons' mean energy is 67 meV, and so the Huang–Rhys factor is 20. That makes the band 0.70 eV wide at half its height in the cold, and 0.75 eV at 300 K. The two states' parabolas cross 4.1 eV up, which is the classical barrier to capture without light. Any error in HSE06's gap passes into these energies. Stiff modes rule the phonons' mean energy, so the Huang–Rhys factor is a lower bound. In our one test, HSE06 put the emission of C in GaN 0.6 eV too low.", "These further numbers aren't settled. States at a charge of +2 and −1 aren't counted, since a carrier is held only weakly or loosely, and a distortion that wasn't calculated might trap it. If they are counted, then by HSE06's own states, at +3, +2, +1, 0, −1, −2 and −3, (+3/+2) lies 0.04 eV inside the valence band, (+2/+1) lies 0.51 eV above the valence-band top, the metastable (−1/−2) lies 1.34 eV above the valence-band top, (+1/−2) lies 1.41 eV above the valence-band top and the uncounted state at a charge of −1 misses being stable by 0.07 eV.", "HSE06 often makes so wide a gap too narrow, by a few tenths of an eV or, in the widest, by over 2 eV, so levels may lie further from one edge or both than is given, and one just inside the true gap may be missed."]}, "run_times": {"this_property": ["Our DFT code, r²SCAN single point (20 atoms, 54 k-points): 7 s on 4 vCPUs (Intel Xeon 6975P-C).", "Our DFT code, HSE06 single point with band energies (20 atoms, 24 k-points, bands at 6 k-points): 25 s on 16 vCPUs (Intel Xeon 6975P-C).", "Our DFT code, r²SCAN single point with band energies (20 atoms, 96 k-points, bands at 4 k-points): 18 s on 4 vCPUs (Intel Xeon Platinum 8488C).", "Our DFT code, r²SCAN DFPT Γ-point phonons, permittivity and Born charges with their ground state (20 atoms, 54 k-points, further k-points of its own for the field's response): 4 s on one H100 GPU.", "pydefect, finite-size charge corrections, 81 runs: 2 to 4 s each on 4 vCPUs, summing to 3.1 min.", "Its runs, timed or not, include those on the perfect crystal, and the semilocal search for the defect's structures."]}}